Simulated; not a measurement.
{"formula": "BaBi2Nb2O9", "space_group": "Cmc2_1", "property": "phonon spectrum", "method": {"name": "harmonic phonons by finite displacements in r²SCAN", "program": "The DFT code for the forces and phonopy 4.13 for the interpolation, with our own scripts for the force constants and sums", "known_error": "In our tests of r²SCAN on insulators without moments, the highest optical frequency at Γ, without any longitudinal shift, was typically 1.3% from the measured one (91 crystals) and the entropy at 298 K 1.2% (62), with nine in ten within about 6 and 4%, but one soft polar mode was 30% too low."}, "notes": ["The force constants are from frozen waves at 6 distinct wavevectors, on a superlattice that is at least 11 Å across.", "The LO–TO splitting is from Born charges and ε∞ found by perturbation theory with r²SCAN.", "The sums over the modes are given whether or not the crystal survives to each temperature, and leave out anharmonicity and thermal expansion.", "An instability between the calculated wavevectors could be missed, as could a weak one to a uniform strain.", "The Debye temperature is that of a Debye spectrum with the same mean frequency, and can lie far from the usual one, which rests on the sound waves.", "Wavevectors q are in the reciprocal axes of the conventional cell.", "The vibrations are calculated without spin–orbit coupling, which can shift them with such heavy atoms."], "caution": "Some of these results are doubtful; see the notes after them.", "structure": {"cell": {"a": 25.064, "b": 5.643, "c": 5.69}, "sites": [["Ba", "4a", 0, 0.2496, 0], ["Bi", "8b", 0.2008, 0.2566, 0.1121], ["Nb", "8b", 0.0857, 0.2504, 0.5134], ["O", "4a", 0, 0.2464, 0.4849], ["O", "8b", 0.0783, 0.4992, 0.7362], ["O", "8b", 0.0802, 0.0008, 0.2351], ["O", "8b", 0.1596, 0.2608, 0.4707], ["O", "8b", 0.2498, 0.0048, 0.2986]], "relaxed_in": "r²SCAN", "starting_structure": "a calculated one from the Alexandria database"}, "values": {"has_imaginary_modes": null, "highest_frequency_cm-1": 879, "optical_frequencies_at_gamma_cm-1": [9, 17, 36, 47, 67, 79, 93, 96, 100, 112, 115, 117, 122, 123, 125, 127, 128, 133, 136, 141, 143, 145, 153, 153, 161, 166, 169, 171, 205, 217, 222, 226, 228, 233, 235, 239, 244, 255, 273, 277, 277, 280, 282, 289, 296, 297, 303, 311, 312, 317, 346, 354, 354, 368, 370, 395, 410, 410, 415, 417, 425, 435, 435, 455, 469, 493, 503, 522, 536, 562, 564, 583, 623, 626, 630, 638, 661, 732, 795, 876, 879], "frequencies_at_zone_boundary_cm-1": {"q = (0, 0, 1/2)": [17, 17, 34, 34, 74, 74, 76, 76, 98, 98, 99, 99, 108, 108, 114, 114, 129, 129, 138, 138, 153, 153, 153, 153, 177, 177, 181, 181, 188, 188, 191, 191, 198, 198, 221, 221, 234, 234, 234, 234, 259, 259, 280, 280, 288, 288, 293, 293, 323, 323, 345, 345, 368, 368, 376, 376, 380, 380, 388, 388, 410, 410, 440, 440, 443, 443, 474, 474, 477, 477, 556, 556, 579, 579, 587, 587, 667, 667, 669, 669, 829, 829, 847, 847], "q = (1, 0, 0)": [24, 27, 32, 34, 34, 54, 59, 60, 72, 90, 96, 99, 100, 110, 117, 122, 123, 123, 128, 131, 136, 138, 142, 144, 148, 150, 155, 162, 164, 174, 177, 211, 217, 219, 229, 233, 235, 236, 244, 257, 263, 272, 278, 278, 285, 290, 295, 297, 303, 304, 313, 317, 336, 349, 353, 367, 371, 384, 397, 410, 413, 418, 421, 425, 434, 435, 455, 493, 504, 523, 536, 560, 562, 583, 612, 625, 629, 630, 636, 663, 792, 795, 876, 879], "q = (1/2, 1/2, 0)": [33, 35, 52, 54, 65, 66, 78, 81, 91, 92, 105, 106, 106, 108, 109, 110, 115, 117, 139, 144, 144, 145, 161, 163, 174, 180, 181, 182, 187, 191, 217, 220, 223, 223, 231, 233, 243, 244, 253, 255, 257, 261, 280, 282, 286, 286, 303, 304, 306, 308, 320, 323, 346, 346, 360, 362, 383, 383, 384, 384, 392, 395, 432, 435, 439, 444, 460, 461, 529, 530, 538, 538, 597, 600, 611, 615, 647, 648, 687, 687, 826, 828, 844, 846], "q = (1, 0, 1/2)": [34, 34, 52, 52, 58, 58, 82, 82, 98, 98, 101, 101, 108, 108, 117, 117, 131, 131, 141, 141, 145, 145, 165, 165, 170, 170, 177, 177, 188, 188, 193, 193, 202, 202, 209, 209, 234, 234, 246, 246, 259, 259, 260, 260, 280, 280, 316, 316, 323, 323, 347, 347, 363, 363, 373, 373, 381, 381, 384, 384, 418, 418, 433, 433, 451, 451, 471, 471, 477, 477, 558, 558, 579, 579, 587, 587, 663, 663, 672, 672, 829, 829, 846, 846], "q = (1/2, 1/2, 1/2)": [39, 39, 55, 55, 64, 64, 66, 66, 106, 106, 107, 107, 112, 112, 113, 113, 121, 121, 128, 128, 131, 131, 138, 138, 151, 151, 168, 168, 204, 204, 216, 216, 237, 237, 241, 241, 245, 245, 262, 262, 277, 277, 306, 306, 314, 314, 325, 325, 326, 326, 335, 335, 350, 350, 356, 356, 383, 383, 387, 387, 417, 417, 429, 429, 446, 446, 469, 469, 524, 524, 532, 532, 539, 539, 543, 543, 664, 664, 669, 669, 831, 831, 838, 838]}, "dispersion_cm-1": {"(ζ, 0, 0)": {"ζ = 0": [0, 0, 0, 9, 17, 36, 67, 78, 86, 93, 96, 100, 112, 115, 117, 123, 125, 127, 127, 127, 133, 136, 141, 143, 145, 153, 153, 161, 166, 169, 171, 205, 217, 226, 228, 233, 235, 239, 244, 255, 266, 277, 277, 280, 281, 289, 296, 297, 303, 311, 312, 317, 319, 354, 354, 368, 370, 371, 410, 410, 415, 417, 421, 425, 435, 435, 455, 493, 503, 522, 536, 560, 562, 583, 612, 625, 629, 630, 638, 661, 793, 795, 876, 879], "ζ = 1/2*": [16, 19, 20, 24, 34, 35, 62, 72, 86, 89, 96, 100, 104, 111, 120, 123, 124, 124, 127, 128, 133, 138, 141, 144, 148, 149, 155, 162, 166, 172, 174, 207, 217, 224, 226, 234, 236, 237, 244, 256, 264, 275, 278, 278, 283, 293, 293, 297, 303, 308, 313, 314, 329, 352, 354, 367, 371, 376, 405, 410, 414, 418, 421, 425, 434, 435, 455, 493, 503, 523, 536, 559, 562, 583, 612, 625, 629, 630, 637, 662, 793, 795, 876, 879], "ζ = 1": [24, 27, 32, 34, 34, 54, 59, 60, 72, 90, 96, 99, 100, 110, 117, 122, 123, 123, 128, 131, 136, 138, 142, 144, 148, 150, 155, 162, 164, 174, 177, 211, 217, 219, 229, 233, 235, 236, 244, 257, 263, 272, 278, 278, 285, 290, 295, 297, 303, 304, 313, 317, 336, 349, 353, 367, 371, 384, 397, 410, 413, 418, 421, 425, 434, 435, 455, 493, 504, 523, 536, 560, 562, 583, 612, 625, 629, 630, 636, 663, 792, 795, 876, 879]}, "(0, ζ, 0)": {"ζ = 0": [0, 0, 0, 9, 17, 39, 47, 67, 79, 93, 96, 100, 112, 115, 117, 123, 123, 125, 127, 127, 133, 136, 143, 143, 145, 153, 153, 161, 166, 169, 171, 214, 222, 224, 226, 228, 233, 239, 244, 255, 273, 277, 277, 280, 282, 289, 293, 296, 303, 307, 311, 317, 346, 354, 354, 368, 370, 395, 397, 410, 410, 415, 417, 425, 435, 435, 455, 469, 500, 503, 522, 562, 564, 583, 623, 626, 630, 638, 661, 732, 742, 795, 876, 879], "ζ = 1/2*": [29, 39, 51, 55, 63, 67, 74, 85, 89, 94, 104, 106, 106, 107, 108, 111, 114, 120, 138, 141, 144, 153, 153, 166, 174, 180, 180, 182, 187, 193, 217, 218, 221, 227, 232, 233, 240, 246, 253, 256, 257, 261, 279, 282, 286, 286, 300, 306, 306, 311, 316, 325, 344, 347, 358, 364, 381, 383, 384, 385, 391, 396, 432, 435, 439, 444, 460, 461, 529, 530, 538, 538, 597, 600, 611, 615, 646, 649, 686, 688, 826, 828, 844, 846], "ζ = 1": [24, 27, 32, 34, 34, 54, 59, 60, 72, 90, 96, 99, 100, 110, 117, 122, 123, 123, 128, 131, 136, 138, 142, 144, 148, 150, 155, 162, 164, 174, 177, 211, 217, 219, 229, 233, 235, 236, 244, 257, 263, 272, 278, 278, 285, 290, 295, 297, 303, 304, 313, 317, 336, 349, 353, 367, 371, 384, 397, 410, 413, 418, 421, 425, 434, 435, 455, 493, 504, 523, 536, 560, 562, 583, 612, 625, 629, 630, 636, 663, 792, 795, 876, 879]}, "(0, 0, ζ)": {"ζ = 0": [0, 0, 0, 11, 17, 36, 47, 67, 79, 93, 96, 100, 112, 115, 117, 123, 123, 125, 127, 127, 133, 138, 141, 145, 145, 153, 153, 161, 166, 169, 171, 205, 217, 222, 226, 228, 233, 235, 239, 244, 273, 273, 277, 280, 282, 289, 296, 297, 303, 311, 312, 316, 346, 353, 354, 368, 370, 395, 410, 410, 415, 417, 424, 425, 435, 455, 459, 469, 493, 503, 522, 536, 562, 564, 623, 626, 630, 638, 661, 732, 733, 804, 876, 879], "ζ = 1/4*": [12, 18, 24, 29, 56, 59, 61, 78, 87, 88, 90, 105, 115, 116, 118, 120, 125, 126, 131, 140, 142, 142, 146, 156, 157, 160, 168, 173, 173, 173, 180, 196, 201, 208, 210, 214, 234, 241, 246, 252, 269, 274, 275, 275, 292, 296, 300, 308, 308, 316, 317, 332, 346, 349, 358, 359, 372, 403, 405, 409, 413, 414, 426, 428, 444, 456, 462, 465, 489, 491, 540, 552, 556, 561, 612, 618, 645, 661, 664, 706, 761, 818, 868, 870], "ζ = 1/2": [17, 17, 34, 34, 74, 74, 76, 76, 98, 98, 99, 99, 108, 108, 114, 114, 129, 129, 138, 138, 153, 153, 153, 153, 177, 177, 181, 181, 188, 188, 191, 191, 198, 198, 221, 221, 234, 234, 234, 234, 259, 259, 280, 280, 288, 288, 293, 293, 323, 323, 345, 345, 368, 368, 376, 376, 380, 380, 388, 388, 410, 410, 440, 440, 443, 443, 474, 474, 477, 477, 556, 556, 579, 579, 587, 587, 667, 667, 669, 669, 829, 829, 847, 847]}}, "density_of_states": {"bin_width_cm-1": 50, "percent_of_modes": [4, 8, 16, 9, 9, 9, 8, 8, 7, 3, 4, 4, 2, 4, 0, 1, 3, 1]}, "mean_frequency_cm-1": 312, "mean_frequency_by_element_cm-1": {"Ba": 125, "Bi": 98, "Nb": 250, "O": 393}, "debye_temperature_of_the_mean_frequency_K": 598, "widest_gap_cm-1": 0, "zero_point_energy_meV_per_atom": 58.0, "vibrational_free_energy_meV_per_atom": {"50 K": 57, "100 K": 55, "200 K": 42, "298 K": 21, "600 K": -80, "1000 K": -271}, "vibrational_entropy_J_per_K_mol_atoms": {"50 K": 2.7, "100 K": 7.5, "200 K": 16.7, "298 K": 24.1, "600 K": 39.5, "1000 K": 51.7}, "isochoric_heat_capacity_J_per_K_mol_atoms": {"50 K": 4.4, "100 K": 9.8, "200 K": 16.7, "298 K": 20.1, "600 K": 23.4, "1000 K": 24.4}, "isochoric_specific_heat_at_298_K_J_per_g_K": 0.318, "mean_on_site_force_constant_N_per_m": {"Ba": 146, "Bi": 197, "Nb": 476, "O": 181}, "rms_displacement_along_one_axis_at_298_K_Å": null, "rms_displacement_along_one_axis_at_0_K_Å": null, "rms_displacement_by_axis_at_298_K_Å": null}, "ground_state": {"method": "r²SCAN", "program": "dft", "energy_above_hull_meV_per_atom": 0, "magnetic_order": "none"}, "notes_on_the_results": {"notes": ["No mode is imaginary at the wavevectors that were calculated. Between them the interpolation dips to 14i cm⁻¹ in a few modes, which is probably its own error. Calculated directly at q = (1/6, 1/6, 1/6), where it gave 12i, the lowest mode is 20 cm⁻¹.", "The mode of 9 cm⁻¹ at Γ is within the calculation's noise of zero, and so might be imaginary.", "The optical frequencies at Γ are without the shift of the longitudinal modes, which takes none above the highest.", "The zone's boundary is listed only where a wave doubles the cell. The softest mode there has 80% of its kinetic energy on Bi and 11% on Nb. Bi moves furthest.", "The spectrum has no gap wider than 6 cm⁻¹.", "The displacements are unsettled and may be far off, and the sums at 50 to 200 K are less sure than the rest, since they rest on the longest waves, which the interpolation makes too soft.", "The dispersion's lines are in the reciprocal axes of the conventional cell, and run from Γ up to the wave that doubles the primitive cell. A point with * is interpolated, which is least sure for the lowest branches, and can make a real mode imaginary. At ζ = 0 the longitudinal modes have their shift for that direction. Here the interpolation may well make the lowest modes too soft.", "The remaining notes are on the crystal's structure and ground state.", "Without spin–orbit coupling, a wide gap in r²SCAN of an oxide of Bi is typically within about 10% of the measured edge of absorption."]}, "run_times": {"this_property": ["r²SCAN single point, 2 runs (28 atoms): 74 s (72 k-points) and 1.7 min (48 k-points) on 4 vCPUs (Intel Xeon).", "r²SCAN single point, 279 runs: from 13 s (28 atoms, 72 k-points) to 10 min (168 atoms, 8 k-points) on 16 vCPUs, summing to 11 h.", "r²SCAN DFPT permittivity and Born charges with their ground state (28 atoms, 48 k-points, further k-points of its own for the field's response): 70 s on 16 vCPUs (Intel Xeon).", "phonopy, phonon spectrum and thermal properties from given force constants (28 atoms): 19 s on 4 vCPUs (Intel Xeon).", "phonopy, phonon density of states from given force constants (28 atoms): 5 s on 4 vCPUs (Intel Xeon).", "phonopy, phonon dispersion from given force constants (28 atoms): 2 s on 4 vCPUs (Intel Xeon).", "Together these used 174 vCPU-hours."]}}